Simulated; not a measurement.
{"material": "ErAs on InAlP₂(110)", "family": "semiconductors under one contact", "design": {"semiconductor": "InAlP2", "face": "(110)", "contact": "ErAs"}, "name": "ErAs on InAlP₂(110)", "semiconductor": "InAlP2", "semiconductor_face": "(110)", "contact": "ErAs", "contact_structure": "rock salt", "contact_space_group": "Fm-3m", "spin": "none, so any magnetic order is left out", "terminating_element": null, "segregated_element": null, "method": "Periodic cells of alternating semiconductor and contact, each with two interfaces and its own orientation of the contact, which takes the strain. The learned potential PET-MAD chose each cell's endings and arrangement. Our DFT code then relaxed all but the semiconductor's middle in r²SCAN (PAW, 480 eV). A barrier joins r²SCAN's Fermi level to the bulk's HSE06 band edges through the electrostatic potential in that middle, with spin–orbit coupling in the valence edge. It and the interface energy are means of the cell's two interfaces. The interface energy is against the bulk semiconductor and the strained contact, whose strain energy is the learned potential's, at the chemical potentials given, which are in the middle of any range that is left free, and against the pure element for any added atoms. That with no reservoir has each cell at the potentials that favour it least, of those that the two crystals allow with the difference between the two mixed elements held as given. A relaxation has settled once its forces are under 0.12 eV/Å and the next step promises under 0.03 eV, or once they are under 0.35 eV/Å and two steps have gained under 0.03 eV.", "check_against_measurements": {"summary": "The calculated electron barriers were compared with 84 published values, for cleanly laid metals and a few silicides on 16 semiconductors, and their difference between two semiconductors under one contact was 0.42 eV off (root mean square), or 0.38 eV without two partly finished cases. Diamond, SiC, GaN and ZnO were then set aside, as their barriers had been 0.6 to 1.2 eV off in separate checks of changing the contact, and on the other eleven it was 0.30 eV off, against 0.58 eV for predicting none, with barriers that were 0.16 eV too low on average, and nearly 0.4 eV on ZnS, ZnTe and CdTe. The difference between two contacts on one III–V crystal was worse than predicting none, and so was that between two nitrides or other such compounds on Si or Ge. On Ge, counting a later comparison, six of the seven contacts that were calculated under 0.35 eV measure 0.49 to 0.60. The ordered alloys, InAs, GaSb, AlSb, AlP, BP, BAs, BeTe, CdSe, the polar faces of CdS, compound contacts on any of these but Si and Ge, hole barriers, interface energies and the effect of changing the face are unchecked.", "properties": {"electron barrier": {"bar": "missed, with an error in a change of 0.42 eV, against a bar of 0.40 and 1.50 for predicting no change, once two partly finished cases are counted", "least_change_taken_as_resolved": "0.45 eV"}}, "failed": {"a barrier's change between two contacts on one III–V crystal": "an error in a change of 0.22 eV, against a bar of 0.40 and 0.17 for predicting no change", "a barrier's change between two nitrides or other such compounds on Si or Ge": "an error in a change of 0.36 eV, against a bar of 0.40 and 0.26 for predicting no change"}}, "known_limit": "Where our DFT code holds a lanthanide's 4f shell in the core, it uses pslibrary's PAW files with an added f projector. That projector was set by agreement with VASP, so a repeat in VASP isn't wholly independent.", "notes": ["arsenic's chemical potential is against its layers as r²SCAN relaxed them, which lie much further apart than in grey arsenic", "the 4f electrons of Er are held in the core, as for a trivalent atom", "every interface is clean and at 0 K; the search lets the outer 3 to 4 Å of each crystal mix, which for a reactive metal can take up most or all of the contact, as that may be only 11 Å thick", "the search is short and can miss the lowest arrangement, and the barriers have no image lowering or band bending", "the k-mesh is shifted to leave out the zone's centre, so states at a band's very edge aren't sampled; a negative barrier means that the Fermi level lies in the band, and its size is rough", "VASP supplied the band edges' small steps from the k-mesh to the true extrema, and the spin–orbit shift", "the learned potential was given Y in place of Er", "the two mixed elements' chemical potentials differ as the energies of formation of InP and AlP do, or as nearly as the contact allows", "InAlP₂ is an ordered crystal, which stands for the alloy with equal parts"], "caution": "Some of these results are doubtful; see the notes after them.", "electron_barrier_eV": 1.22, "hole_barrier_eV": 1.01, "hse06_band_gap_eV": 2.23, "interface_energy_J_per_m2": 0.63, "interface_energy_with_no_reservoir_J_per_m2": 1.95, "values_are": "means over the cells", "cells_without_a_result": 0, "barrier_standard_error_eV": 0.24, "barrier_standard_error_is": "from the difference between a cell's two interfaces", "chemical_potentials_against_the_elements_eV": {"In": -0.36, "Al": -1.1, "P": -0.36, "Er": -1.8, "As": -1.8}, "cells": [{"contact_face": "(110)", "contact_strains_percent": [-0.9, -1.2], "area_angstrom2": 45.7, "formula": "Al13As10Er15In12P28", "electron_barrier_eV": 1.43, "hole_barrier_eV": 0.8, "interface_energy_J_per_m2": 0.44, "rough_electron_barriers_at_the_semiconductors_upper_and_lower_faces_from_the_field_in_its_middle_eV": [1.01, 1.85], "k_mesh": [4, 4, 1], "largest_force_eV_per_angstrom": 0.114, "relaxation_settled": true, "thickest_mixed_layer_angstrom": 1.9, "contact_atoms": 25, "contact_atoms_over_3.6_angstrom_from_the_semiconductors": 14, "structure_from_the_learned_potential": {"lattice_angstrom": [[4.012, 5.692, 0.0], [-4.012, 5.692, 0.0], [1.966, 2.46, 40.448]], "species": ["As", "As", "Er", "Er", "Er", "Er", "P", "P", "P", "P", "Al", "Al", "In", "In", "P", "P", "Al", "P", "Al", "P", "In", "In", "P", "P", "Al", "P", "Al", "P", "In", "In", "P", "P", "Al", "P", "Al", "P", "In", "In", "P", "P", "Al", "P", "Al", "P", "P", "P", "In", "In", "Al", "Al", "P", "P", "In", "In", "Er", "P", "P", "Al", "P", "P", "Er", "Er", "Er", "Er", "As", "As", "Er", "Er", "As", "As", "Er", "Er", "As", "As", "Er", "Er", "As", "As"], "cartesian_positions_angstrom": [[0.008, 1.484, -14.812], [0.008, 7.177, -14.812], [0.005, 4.29, -14.839], [0.005, 9.982, -14.839], [-1.999, 6.624, -12.65], [2.013, 6.624, -12.65], [0.007, 4.705, -12.19], [0.007, 10.397, -12.19], [-1.999, 7.022, -10.028], [2.013, 7.022, -10.028], [0.005, 5.684, -10.002], [0.005, 11.376, -10.002], [-2.003, 8.55, -8.04], [2.009, 8.55, -8.04], [0.004, 4.384, -8.0], [0.004, 10.076, -8.0], [-4.012, 5.692, -6.018], [-2.006, 6.986, -6.018], [0.0, 5.692, -6.018], [2.006, 6.986, -6.018], [2.006, 2.846, -4.012], [-2.006, 2.846, -4.012], [0.0, 10.09, -4.012], [0.0, 4.398, -4.012], [-4.012, 5.692, -2.006], [-2.006, 6.986, -2.006], [0.0, 5.692, -2.006], [2.006, 6.986, -2.006], [2.006, 2.846, 0.0], [-2.006, 2.846, 0.0], [0.0, 10.09, 0.0], [0.0, 4.398, 0.0], [-4.012, 5.692, 2.006], [-2.006, 6.986, 2.006], [0.0, 5.692, 2.006], [2.006, 6.986, 2.006], [2.006, 2.846, 4.012], [-2.006, 2.846, 4.012], [0.0, 10.09, 4.012], [0.0, 4.398, 4.012], [-4.012, 5.692, 6.018], [-2.006, 6.986, 6.018], [0.0, 5.692, 6.018], [2.006, 6.986, 6.018], [0.007, 10.047, 7.952], [-0.019, 4.355, 7.952], [-2.013, 8.501, 8.1], [1.998, 8.444, 8.142], [-0.04, 11.428, 9.86], [0.012, 5.736, 9.86], [-2.018, 6.996, 10.297], [1.993, 7.022, 10.356], [-0.037, 9.425, 11.645], [-0.031, 3.728, 11.643], [-2.033, 6.806, 13.225], [1.973, 4.034, 13.354], [-2.039, 3.774, 13.368], [1.974, 6.958, 13.741], [-0.063, 1.075, 15.151], [0.002, 6.767, 15.153], [-0.022, 3.912, 15.311], [-0.042, 9.607, 15.311], [1.976, 6.776, 17.292], [-2.036, 6.779, 17.306], [-2.037, 3.94, 17.361], [1.974, 3.927, 17.368], [-0.033, 3.932, 19.437], [-0.029, 9.624, 19.437], [-0.034, 6.779, 19.376], [-0.028, 1.087, 19.375], [1.975, 6.776, 21.472], [-2.037, 6.776, 21.474], [-2.038, 3.932, 21.5], [1.974, 3.932, 21.498], [-0.032, 3.93, 23.601], [-0.033, 9.622, 23.601], [-0.032, 6.783, 23.582], [-0.033, 1.091, 23.582]]}, "structure_relaxed_in_r2scan": {"lattice_angstrom": [[4.012, 5.692, 0.0], [-4.012, 5.692, 0.0], [1.969, 2.453, 40.211]], "species": ["As", "As", "Er", "Er", "Er", "Er", "P", "P", "P", "P", "Al", "Al", "In", "In", "P", "P", "Al", "P", "Al", "P", "In", "In", "P", "P", "Al", "P", "Al", "P", "In", "In", "P", "P", "Al", "P", "Al", "P", "In", "In", "P", "P", "Al", "P", "Al", "P", "P", "P", "In", "In", "Al", "Al", "P", "P", "In", "In", "Er", "P", "P", "Al", "P", "P", "Er", "Er", "Er", "Er", "As", "As", "Er", "Er", "As", "As", "Er", "Er", "As", "As", "Er", "Er", "As", "As"], "cartesian_positions_angstrom": [[0.006, 1.488, -14.715], [0.006, 7.18, -14.716], [0.007, 4.286, -14.785], [0.007, 9.978, -14.786], [-2.0, 6.549, -12.63], [2.012, 6.549, -12.63], [0.005, 4.669, -12.162], [0.005, 10.361, -12.163], [-2.002, 7.045, -10.051], [2.01, 7.045, -10.051], [0.004, 5.701, -10.009], [0.004, 11.393, -10.009], [-2.004, 8.552, -8.033], [2.008, 8.552, -8.033], [0.002, 4.393, -8.011], [0.002, 10.085, -8.011], [-4.012, 5.692, -6.018], [-2.006, 6.986, -6.018], [0.0, 5.692, -6.018], [2.006, 6.986, -6.018], [2.006, 2.846, -4.012], [-2.006, 2.846, -4.012], [0.0, 10.09, -4.012], [0.0, 4.398, -4.012], [-4.012, 5.692, -2.006], [-2.006, 6.986, -2.006], [0.0, 5.692, -2.006], [2.006, 6.986, -2.006], [2.006, 2.846, 0.0], [-2.006, 2.846, 0.0], [0.0, 10.09, 0.0], [0.0, 4.398, 0.0], [-4.012, 5.692, 2.006], [-2.006, 6.986, 2.006], [0.0, 5.692, 2.006], [2.006, 6.986, 2.006], [2.006, 2.846, 4.012], [-2.006, 2.846, 4.012], [0.0, 10.09, 4.012], [0.0, 4.398, 4.012], [-4.012, 5.692, 6.018], [-2.006, 6.986, 6.018], [0.0, 5.692, 6.018], [2.006, 6.986, 6.018], [0.008, 10.056, 7.961], [-0.017, 4.365, 7.962], [-2.011, 8.502, 8.104], [2.001, 8.454, 8.144], [-0.03, 11.424, 9.9], [0.01, 5.732, 9.902], [-2.016, 7.02, 10.343], [1.998, 7.023, 10.375], [-0.043, 9.34, 11.631], [-0.014, 3.642, 11.628], [-2.034, 6.807, 13.248], [1.979, 4.069, 13.373], [-2.033, 3.771, 13.394], [1.977, 6.988, 13.864], [-0.035, 1.078, 15.179], [-0.023, 6.77, 15.18], [-0.01, 3.917, 15.306], [-0.045, 9.609, 15.307], [1.977, 6.777, 17.311], [-2.035, 6.776, 17.312], [-2.034, 3.938, 17.302], [1.977, 3.929, 17.314], [-0.032, 3.933, 19.39], [-0.026, 9.625, 19.39], [-0.031, 6.78, 19.335], [-0.028, 1.088, 19.334], [1.976, 6.778, 21.394], [-2.035, 6.778, 21.396], [-2.036, 3.934, 21.409], [1.976, 3.934, 21.407], [-0.029, 3.927, 23.49], [-0.031, 9.619, 23.49], [-0.03, 6.779, 23.464], [-0.03, 1.087, 23.464]]}}, {"contact_face": "(100)", "contact_strains_percent": [4.8, -0.9], "area_angstrom2": 68.5, "formula": "Al18As18Er22In20P39", "electron_barrier_eV": 1.01, "hole_barrier_eV": 1.22, "interface_energy_J_per_m2": 0.81, "rough_electron_barriers_at_the_semiconductors_upper_and_lower_faces_from_the_field_in_its_middle_eV": [1.26, 0.76], "k_mesh": [6, 2, 1], "largest_force_eV_per_angstrom": 0.048, "relaxation_settled": true, "thickest_mixed_layer_angstrom": 2.8, "contact_atoms": 40, "contact_atoms_over_3.6_angstrom_from_the_semiconductors": 24, "structure_from_the_learned_potential": {"lattice_angstrom": [[0.0, 5.692, 0.0], [-12.035, 0.0, 0.0], [-5.069, 0.285, 40.735]], "species": ["As", "Er", "As", "Er", "Er", "As", "As", "Er", "Er", "As", "P", "Er", "Er", "As", "Er", "As", "In", "In", "Er", "Er", "P", "P", "In", "P", "P", "P", "Al", "Al", "Al", "In", "In", "In", "P", "P", "P", "Al", "P", "Al", "P", "Al", "P", "In", "In", "In", "P", "P", "P", "Al", "P", "Al", "P", "Al", "P", "In", "In", "In", "P", "P", "P", "Al", "P", "Al", "P", "Al", "P", "In", "In", "In", "P", "P", "P", "Al", "P", "Al", "P", "Al", "P", "P", "P", "P", "In", "In", "In", "Al", "Al", "P", "Al", "P", "P", "In", "In", "P", "P", "As", "P", "Er", "As", "Er", "Er", "Er", "As", "As", "As", "As", "Er", "Er", "Er", "As", "Er", "Er", "Er", "Er", "Er", "As", "As", "As", "As"], "cartesian_positions_angstrom": [[-10.049, 2.01, -18.202], [-10.044, 4.849, -18.196], [-7.024, 4.854, -18.076], [-7.023, 2.006, -18.083], [-1.046, 2.0, -18.033], [-4.036, 2.005, -18.021], [-1.046, 4.847, -18.016], [-4.04, 4.851, -18.037], [-10.031, 2.026, -15.432], [-10.048, 4.914, -15.417], [-4.016, 4.808, -15.17], [-4.049, 1.966, -15.143], [-7.056, 4.86, -15.16], [-7.066, 2.01, -15.119], [-1.014, 4.841, -15.077], [-0.993, 1.99, -15.055], [-10.002, 3.976, -12.92], [-4.615, 5.294, -12.644], [-7.714, 1.902, -12.324], [-0.242, 1.898, -12.286], [-7.558, 4.728, -12.178], [-0.356, 4.714, -12.161], [-3.99, 2.509, -11.869], [-10.008, 1.311, -10.278], [-2.047, 1.368, -10.12], [-5.969, 1.433, -10.074], [-12.028, 5.592, -9.982], [-7.966, 5.639, -9.979], [-4.023, 5.654, -9.947], [-10.019, 2.728, -8.134], [-2.006, 2.821, -8.036], [-6.024, 2.857, -8.0], [-8.052, 4.364, -8.011], [-12.009, 4.336, -8.006], [-4.001, 4.371, -7.986], [-8.024, 0.0, -6.018], [-10.03, 1.294, -6.018], [-4.012, 0.0, -6.018], [-6.018, 1.294, -6.018], [-12.035, 0.0, -6.018], [-2.006, 1.294, -6.018], [-10.03, 2.846, -4.012], [-6.018, 2.846, -4.012], [-2.006, 2.846, -4.012], [-8.024, 4.398, -4.012], [-4.012, 4.398, -4.012], [-12.035, 4.398, -4.012], [-8.024, 0.0, -2.006], [-10.03, 1.294, -2.006], [-4.012, 0.0, -2.006], [-6.018, 1.294, -2.006], [-12.035, 0.0, -2.006], [-2.006, 1.294, -2.006], [-10.03, 2.846, 0.0], [-6.018, 2.846, 0.0], [-2.006, 2.846, 0.0], [-8.024, 4.398, 0.0], [-4.012, 4.398, 0.0], [-12.035, 4.398, 0.0], [-8.024, 0.0, 2.006], [-10.03, 1.294, 2.006], [-4.012, 0.0, 2.006], [-6.018, 1.294, 2.006], [-12.035, 0.0, 2.006], [-2.006, 1.294, 2.006], [-10.03, 2.846, 4.012], [-6.018, 2.846, 4.012], [-2.006, 2.846, 4.012], [-8.024, 4.398, 4.012], [-4.012, 4.398, 4.012], [-12.035, 4.398, 4.012], [-8.024, 0.0, 6.018], [-10.03, 1.294, 6.018], [-4.012, 0.0, 6.018], [-6.018, 1.294, 6.018], [-12.035, 0.0, 6.018], [-2.006, 1.294, 6.018], [-12.038, 4.321, 7.918], [-8.075, 4.415, 8.07], [-3.972, 4.411, 8.072], [-6.026, 2.886, 8.002], [-2.008, 2.776, 8.065], [-10.037, 2.773, 8.07], [-0.01, 5.587, 9.881], [-8.194, 5.772, 10.043], [-6.026, 1.221, 9.986], [-3.866, 5.77, 10.042], [-1.855, 1.373, 10.226], [-10.207, 1.379, 10.235], [-0.031, 3.109, 11.312], [-6.02, 3.025, 11.691], [-8.263, 4.292, 11.901], [-3.761, 4.302, 11.932], [-9.138, 5.273, 13.901], [-3.122, 5.232, 13.885], [-9.129, 2.4, 13.937], [-0.091, 2.32, 13.916], [-3.065, 2.358, 13.943], [-0.131, 5.173, 13.977], [-6.066, 5.133, 14.054], [-6.094, 2.233, 14.164], [-9.116, 2.288, 16.813], [-0.076, 5.162, 16.795], [-3.072, 2.285, 16.782], [-3.114, 5.119, 16.817], [-0.068, 2.317, 16.855], [-9.077, 5.122, 16.894], [-6.097, 5.143, 16.89], [-6.106, 2.302, 16.95], [-6.103, 5.135, 19.797], [-3.078, 2.293, 19.683], [-0.066, 5.142, 19.741], [-9.106, 2.29, 19.765], [-3.081, 5.14, 19.674], [-0.07, 2.298, 19.739], [-9.107, 5.138, 19.772], [-6.103, 2.291, 19.81]]}, "structure_relaxed_in_r2scan": {"lattice_angstrom": [[0.0, 5.692, 0.0], [-12.035, 0.0, 0.0], [-5.235, 0.413, 40.582]], "species": ["As", "Er", "As", "Er", "Er", "As", "As", "Er", "Er", "As", "P", "Er", "Er", "As", "Er", "As", "In", "In", "Er", "Er", "P", "P", "In", "P", "P", "P", "Al", "Al", "Al", "In", "In", "In", "P", "P", "P", "Al", "P", "Al", "P", "Al", "P", "In", "In", "In", "P", "P", "P", "Al", "P", "Al", "P", "Al", "P", "In", "In", "In", "P", "P", "P", "Al", "P", "Al", "P", "Al", "P", "In", "In", "In", "P", "P", "P", "Al", "P", "Al", "P", "Al", "P", "P", "P", "P", "In", "In", "In", "Al", "Al", "P", "Al", "P", "P", "In", "In", "P", "P", "As", "P", "Er", "As", "Er", "Er", "Er", "As", "As", "As", "As", "Er", "Er", "Er", "As", "Er", "Er", "Er", "Er", "Er", "As", "As", "As", "As"], "cartesian_positions_angstrom": [[-10.074, 2.004, -18.123], [-10.071, 4.843, -18.127], [-7.059, 4.866, -17.971], [-7.042, 2.021, -17.993], [-1.074, 1.998, -17.967], [-4.055, 2.016, -17.935], [-1.066, 4.842, -17.941], [-4.061, 4.864, -17.921], [-10.069, 2.033, -15.395], [-10.081, 4.924, -15.345], [-4.03, 4.835, -15.068], [-4.057, 2.034, -15.102], [-7.098, 4.884, -15.099], [-7.123, 2.047, -15.092], [-1.038, 4.839, -15.069], [-0.998, 1.98, -15.038], [-10.042, 3.924, -12.852], [-4.897, 5.957, -12.621], [-7.658, 1.954, -12.272], [-0.297, 1.87, -12.262], [-7.632, 4.749, -12.187], [-0.416, 4.673, -12.134], [-3.246, 3.351, -12.066], [-10.042, 1.279, -10.276], [-1.97, 1.361, -10.068], [-6.05, 1.364, -10.052], [-12.054, 5.604, -9.925], [-7.998, 5.627, -9.954], [-3.986, 5.737, -9.967], [-10.028, 2.712, -8.14], [-2.005, 2.841, -8.024], [-6.024, 2.858, -8.024], [-8.072, 4.34, -7.995], [-11.997, 4.325, -7.976], [-4.007, 4.395, -8.012], [-8.024, 0.0, -6.018], [-10.03, 1.294, -6.018], [-4.012, 0.0, -6.018], [-6.018, 1.294, -6.018], [-12.035, 0.0, -6.018], [-2.006, 1.294, -6.018], [-10.03, 2.846, -4.012], [-6.018, 2.846, -4.012], [-2.006, 2.846, -4.012], [-8.024, 4.398, -4.012], [-4.012, 4.398, -4.012], [-12.035, 4.398, -4.012], [-8.024, 0.0, -2.006], [-10.03, 1.294, -2.006], [-4.012, 0.0, -2.006], [-6.018, 1.294, -2.006], [-12.035, 0.0, -2.006], [-2.006, 1.294, -2.006], [-10.03, 2.846, 0.0], [-6.018, 2.846, 0.0], [-2.006, 2.846, 0.0], [-8.024, 4.398, 0.0], [-4.012, 4.398, 0.0], [-12.035, 4.398, 0.0], [-8.024, 0.0, 2.006], [-10.03, 1.294, 2.006], [-4.012, 0.0, 2.006], [-6.018, 1.294, 2.006], [-12.035, 0.0, 2.006], [-2.006, 1.294, 2.006], [-10.03, 2.846, 4.012], [-6.018, 2.846, 4.012], [-2.006, 2.846, 4.012], [-8.024, 4.398, 4.012], [-4.012, 4.398, 4.012], [-12.035, 4.398, 4.012], [-8.024, 0.0, 6.018], [-10.03, 1.294, 6.018], [-4.012, 0.0, 6.018], [-6.018, 1.294, 6.018], [-12.035, 0.0, 6.018], [-2.006, 1.294, 6.018], [-11.97, 4.318, 7.917], [-8.017, 4.42, 8.053], [-3.922, 4.387, 8.044], [-5.984, 2.865, 8.033], [-1.947, 2.786, 8.055], [-9.963, 2.754, 8.12], [0.097, 5.625, 9.868], [-8.065, 5.715, 10.107], [-5.892, 1.169, 9.973], [-3.79, 5.727, 10.027], [-1.787, 1.357, 10.18], [-10.098, 1.379, 10.292], [-0.115, 3.164, 11.326], [-5.836, 3.052, 11.595], [-7.957, 4.307, 11.943], [-3.465, 4.249, 11.912], [-9.492, 5.466, 14.11], [-3.362, 5.304, 13.886], [-9.27, 2.6, 13.937], [-0.291, 2.47, 13.967], [-3.295, 2.423, 13.978], [-0.237, 5.317, 14.063], [-6.402, 5.24, 14.059], [-6.256, 2.328, 14.153], [-9.294, 2.473, 16.855], [-0.313, 5.29, 16.86], [-3.261, 2.389, 16.79], [-3.293, 5.222, 16.798], [-0.247, 2.448, 16.873], [-9.294, 5.308, 16.889], [-6.296, 5.255, 16.9], [-6.31, 2.42, 16.935], [-6.304, 5.26, 19.758], [-3.269, 2.413, 19.648], [-0.24, 5.275, 19.725], [-9.294, 2.437, 19.743], [-3.276, 5.258, 19.635], [-0.252, 2.429, 19.725], [-9.298, 5.284, 19.773], [-6.282, 2.412, 19.77]]}}], "notes_on_the_results": {"notes": ["in cell 1 the two interfaces together are rich in the semiconductor's anions, as the search could choose among a face's endings and add atoms; a real contact with fewer to draw on could have another barrier", "in all of its cells the two crystals have mixed, so the interface isn't abrupt: the barrier there is that of the mixed layer found, and not of the contact's own crystal and face, and the interface energy includes the heat of that reaction, as far as this thin cell and short search let it go", "the search could add or remove atoms at the chemical potentials given, as if from a reservoir, and the interface energy includes what that gained; had the two crystals been their only source, with pure elements left over or the alloy's proportions shifted, the same cells would give 1.95 J/m², or less if those elements reacted in turn"]}, "run_times": ["structure search with the learned potential PET-MAD, 3 runs (78 to 117 atoms): 250 to 441 s each on 16 vCPUs (AMD EPYC, Intel Xeon).", "r²SCAN relaxation in our DFT code, 2 runs (78 to 117 atoms): 44 to 381 s each on 16 vCPUs (AMD EPYC, Intel Xeon).", "r²SCAN single point in our DFT code (78 atoms): 159 s on 16 vCPUs (AMD EPYC).", "r²SCAN single point in our DFT code (117 atoms): 110 s on 16 vCPUs (AMD EPYC)."]}